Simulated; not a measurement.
{"formula": "ScTiCo", "space_group": "P4/nmm", "property": "plasma frequency and Fermi velocity", "method": {"name": "r²SCAN", "program": "The DFT code and BoltzTraP2 26.3.1", "known_error": "In our tests on 28 metals, its plasma frequencies missed the measured ones by 13% in the median and were mostly too high, most of all in the magnets Fe and FeSn, at 1.7 and 2.6 times the measured."}, "notes": ["BoltzTraP2 interpolated the bands from 468 irreducible k-points. The sums over the Fermi surface are at 300 K, without spin–orbit coupling. The plasma frequency is Drude's, unscreened. All electrons are taken to have one mean free path λ, which isn't calculated. Correlations that make electrons heavier are left out.", "The remaining notes are on the crystal's structure and ground state.", "r²SCAN puts the magnetic metals Cr, Fe and Co too low in energy beside many of their compounds, so one that has been made can seem unstable, most of all where that element is among its competing phases."], "structure": {"origin_choice": 2, "cell": {"a": 4.127, "c": 5.992}, "sites": [["Sc", "2c", 0.25, 0.25, 0.3712], ["Ti", "2a", 0.75, 0.25, 0], ["Co", "2c", 0.25, 0.25, 0.7935]], "relaxed_in": "r²SCAN", "starting_structure": "a calculated one from the Alexandria database"}, "values": {"plasma_frequency_eV": 3.22, "rms_fermi_velocity_1e5_m_per_s": 2.18, "resistivity_times_mean_free_path_1e-16_ohm_m2": 11.5, "lowest_plasma_frequency_eV": 3.03, "highest_plasma_frequency_eV": 3.3, "resistivity_times_mean_free_path_along_best_axis_1e-16_ohm_m2": 11.4, "resistivity_times_mean_free_path_along_worst_axis_1e-16_ohm_m2": 11.8}, "ground_state": {"method": "r²SCAN", "program": "dft", "energy_above_hull_meV_per_atom": 140, "magnetic_order": "none"}, "notes_on_the_results": {"notes": ["The plasma frequency is 3.30 eV in the ab plane and 3.03 along c, with a root mean square of 3.22. On their own k-mesh, these sums have 1.41 states per eV and atom at the Fermi level.", "The resistivity times λ is 11.4 × 10⁻¹⁶ Ω m² in the ab plane and 11.8 along c, with a harmonic mean of 11.5.", "The remaining notes are on the crystal's structure and ground state.", "Another structure of this formula, one from our own calculations in space group Pnma, lies 80 meV per atom below the crystal."]}, "run_times": {"this_property": ["r²SCAN single point with band energies, 4 runs (6 atoms, 490 k-points): from 17 s (bands at 84 k-points) to 29 s (bands at 320 k-points) on 4 vCPUs (Intel Xeon), summing to 93 s.", "r²SCAN single point with band energies (6 atoms, 490 k-points, bands at 468 k-points): 12 s on 16 vCPUs (Intel Xeon).", "BoltzTraP2, band interpolation and Boltzmann transport, 3 runs (6 atoms, 5 bands): from 5 s (84 irreducible k-points) to 5 s (468 irreducible k-points) on 4 vCPUs (AMD EPYC), summing to 15 s.", "Together these used 10 vCPU-minutes."]}}